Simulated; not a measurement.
{"formula": "YTiO3", "space_group": "Pnma", "property": "the elastic constants, and the bulk, shear and Young's moduli", "method": {"name": "small strains, starting from the crystal as relaxed in vdW-DF2", "program": "VASP 6.6.1", "run_in": "vdW-DF2", "as_run": ["VASP strained the relaxed crystal, in vdW-DF2."], "in_general": "The cell is strained slightly along each independent direction, its atoms are relaxed, and the elastic constants are read from the stresses, in the ground state's own method and magnetic order. The moduli are Hill's means for a dense polycrystal at 0 K. They say how a perfect crystal gives at first, and nothing of when it yields or breaks. Our DFT code, VASP or ABINIT gives the forces and stresses, and our own scripts fit the constants to them. Outside our DFT code they also relax the atoms, and they correct VASP's stress for its cutoff.", "caveats": ["The ground state's runs didn't search the filling of the open d or f shell, so a state of lower energy, perhaps with a gap, may have been missed."]}, "notes": ["VASP strained the relaxed crystal, in vdW-DF2."], "values": {"bulk_modulus_in_GPa": null, "shear_modulus_in_GPa": null, "Young's_modulus_in_GPa": null}, "structure": {"cell": {"a": 5.795, "b": 7.801, "c": 5.424}, "sites": [["Y", "4c", 0.0704, 0.25, 0.4792], ["Ti", "4a", 0, 0, 0], ["O", "4c", 0.4531, 0.25, 0.6227], ["O", "8d", 0.1949, 0.5586, 0.6902]], "relaxed_in": "vdW-DF2", "starting_structure": "a measured one from the Crystallography Open Database"}, "notes_on_the_results": {"notes": ["Stiffness: no result. A strained cell's calculation didn't finish."]}, "run_times": {"this_calculation": ["The learned potential PET-OMat, finite-difference Hessian to precondition DFT's relaxation, 4 runs (20 atoms): 10 to 14 s each on 4 vCPUs (AMD EPYC), summing to 47 s.", "VASP, vdW-DF2 relaxation in a fixed cell for the elastic constants, unfinished (20 atoms, 880 k-points, spin-polarised): 5.0 h on 32 vCPUs (AMD EPYC).", "Together these used 160 vCPU-hours."]}}